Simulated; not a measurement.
{"material": "Mo(110) on C-ended W₂C(110) (ζ-Fe₂N structure)", "family": "metal films on conducting carbides and nitrides", "design": {"metal": "Mo(110)", "substrate": "W2C(110):C"}, "interface": "Mo(110) on C-ended W₂C(110) (ζ-Fe₂N structure)", "metal_structure": "bcc", "model": "A clean film on a clean face, at 0 K. It is strained to a common cell with at least six of its atoms to a layer, and never to a smaller one or a multiple of that, even where the two lattices match, so it usually meets the face at many different sites. The work of adhesion is the work to part them, or twice the metal's surface energy if that is less. The contact angle follows from it by the Young–Dupré equation.", "method": "r²SCAN+rVV10 with PAW at 450 eV, in the DFT code. The learned potential PET-MAD searched for the face's reconstruction and the film's placing, and DFT relaxed the lowest that it found, with the ceramic's lower half held and the film's outer layers rigid. There is no dipole correction. Each material's crystal and surface energy, and an insulator's band edges, were calculated once beforehand, and aren't among this design's timed runs.", "check_against_measurements": {"summary": "The work of adhesion was compared with published wetting, mostly read at second hand (Samsonov 1980, Xiao 1996, Nicholas 1998, Frage 2002, and others). Nearly all is of liquid drops, whose works were divided by 0.78, the median ratio of the liquids' measured tensions to the calculated surface energies. Only six pairs on these crystals were scored, too few for a verdict. Changes between Ag, Cu, Co and Ni on TiN were 0.89 J/m² off, against 1.68 for predicting none. The one change of substrate was 2.7 J/m² off, against a single doubtful angle for Co on ZrN, so the least change is supported only for a change of metal. On TiN and TiC, Ag, Cu, Co and Sn came out 0.5 to 1.2 J/m² too high. Pairs that reacted in the laboratory or were disputed were left out, though some are allowed here, such as Co on TiC. The angle was not scored, and the height is unchecked. Those six are all on the rock salt structure. Two that were found later, Cu on Mo₂C and Ag on Ti₂SnC, were missed by 0.1 and 0.2 J/m². The second was calculated to wet fully, so its value is just twice silver's surface energy. The other structures are unchecked, as are films of Sb, Bi and compounds.", "properties": {"work of adhesion": {"bar": "missed, with an error in a change of 1.30 J/m² where at most 0.45 was allowed, on 4 independent changes where 8 were needed", "least_change_taken_as_resolved": "1.5 J/m²"}}}, "warnings": ["This face's ending names its highest atoms, or an ionic crystal's highest cation, which needn't make up its whole outer plane."], "work_of_adhesion_J_per_m2": 4.48, "work_to_part_J_per_m2": 4.48, "work_to_part_before_sides_relax_J_per_m2": 5.8, "work_to_part_by_PET_MAD_J_per_m2": 4.01, "contact_angle_degrees": 71, "metal_surface_energy_J_per_m2": 3.37, "ceramic_surface_energy_mean_of_both_faces_J_per_m2": 3.34, "first_layer_above_highest_ceramic_atom_angstrom": 1.6, "first_layer_to_nearest_ceramic_atom": {"Mo–W": {"least_angstrom": 2.56, "mean_angstrom": 2.8}, "Mo–C": {"least_angstrom": 2.1, "mean_angstrom": 2.45}}, "in_the_top_angstrom_of_a_cell_of_the_bare_face": "4 C and 2 W", "area_angstrom2": 39.9, "film_principal_strains": [-0.0027, -0.0458], "angle_as_laid_between_film_shortest_in_plane_bond_and_face_shortest_repeat_degrees": 0.0, "k_mesh": [5, 3, 1], "crystals": ["W₂C is indexed in Pbcn, with a = 4.710 Å, b = 6.064 Å, c = 5.195 Å, as DFT relaxed it. It started from the Materials Project's entry mp-2034, which PET-MAD relaxed first."], "structure_relaxed_by_PET_MAD": {"cell_angstrom": [[0.0, -5.195, 0.0], [7.679, 0.0, 0.0], [0.0, 0.0, 29.962]], "elements": ["W", "W", "C", "C", "C", "C", "W", "W", "W", "W", "W", "W", "W", "W", "C", "C", "C", "C", "W", "W", "W", "W", "W", "W", "W", "W", "C", "C", "C", "C", "W", "W", "W", "W", "W", "W", "Mo", "Mo", "Mo", "Mo", "Mo", "Mo", "Mo", "Mo", "Mo", "Mo", "Mo", "Mo", "Mo", "Mo", "Mo", "Mo", "Mo", "Mo", "Mo", "Mo", "Mo", "Mo", "Mo", "Mo"], "positions_angstrom": [[2.848, -2.134, 15.518], [6.771, -0.437, 15.471], [0.942, -1.359, 15.716], [4.875, -1.379, 15.966], [3.713, -3.927, 14.843], [7.551, -3.837, 14.851], [1.734, -4.727, 14.758], [5.624, -3.039, 14.906], [4.419, -0.458, 13.908], [0.54, -2.19, 13.838], [3.256, -3.061, 12.923], [7.056, -4.755, 12.892], [2.037, -0.424, 12.006], [5.869, -2.181, 12.003], [3.954, -1.303, 12.0], [0.116, -1.302, 11.961], [6.634, -3.891, 11.032], [2.796, -3.901, 11.045], [4.709, -4.773, 11.053], [0.879, -3.028, 11.022], [7.377, -0.422, 10.085], [3.537, -2.176, 10.085], [6.082, -3.032, 9.182], [2.242, -4.761, 9.183], [4.942, -0.327, 8.243], [1.103, -2.272, 8.242], [6.859, -1.285, 8.284], [3.019, -1.313, 8.284], [3.2, -4.058, 5.502], [7.039, -3.735, 5.5], [0.01, -4.768, 7.279], [3.85, -3.025, 7.279], [2.428, -0.471, 6.526], [6.268, -2.126, 6.526], [1.415, -3.071, 5.757], [5.256, -4.722, 5.756], [9.046, -5.794, 17.61], [9.045, -8.452, 17.669], [11.629, -7.511, 17.845], [14.065, -6.712, 17.767], [11.631, -4.822, 16.766], [14.136, -9.253, 17.784], [7.745, -4.968, 19.957], [7.769, -7.554, 19.971], [10.294, -6.7, 19.974], [12.847, -5.799, 19.982], [10.306, -9.323, 19.873], [12.864, -8.442, 19.986], [9.024, -5.836, 22.239], [9.024, -8.433, 22.239], [11.584, -7.567, 22.239], [14.144, -6.702, 22.239], [11.584, -4.97, 22.239], [14.144, -9.299, 22.239], [7.744, -4.97, 24.462], [7.744, -7.567, 24.462], [10.304, -6.702, 24.462], [12.864, -5.836, 24.462], [10.304, -9.299, 24.462], [12.864, -8.433, 24.462]]}, "structure_relaxed_by_DFT": {"cell_angstrom": [[0.0, -5.195, 0.0], [7.679, 0.0, 0.0], [0.0, 0.0, 29.962]], "elements": ["W", "W", "C", "C", "C", "C", "W", "W", "W", "W", "W", "W", "W", "W", "C", "C", "C", "C", "W", "W", "W", "W", "W", "W", "W", "W", "C", "C", "C", "C", "W", "W", "W", "W", "W", "W", "Mo", "Mo", "Mo", "Mo", "Mo", "Mo", "Mo", "Mo", "Mo", "Mo", "Mo", "Mo", "Mo", "Mo", "Mo", "Mo", "Mo", "Mo", "Mo", "Mo", "Mo", "Mo", "Mo", "Mo"], "positions_angstrom": [[2.871, -2.132, 15.48], [6.798, -0.448, 15.431], [0.948, -1.384, 15.713], [4.879, -1.37, 15.94], [3.73, -3.936, 14.829], [7.578, -3.851, 14.818], [1.752, -4.759, 14.745], [5.641, -3.022, 14.846], [4.444, -0.45, 13.883], [0.577, -2.207, 13.806], [3.276, -3.064, 12.914], [7.073, -4.755, 12.87], [2.045, -0.424, 11.99], [5.874, -2.18, 11.99], [3.953, -1.306, 11.983], [0.115, -1.3, 11.942], [6.636, -3.896, 11.02], [2.796, -3.9, 11.039], [4.711, -4.769, 11.057], [0.881, -3.029, 11.021], [7.377, -0.422, 10.085], [3.537, -2.176, 10.085], [6.082, -3.032, 9.182], [2.242, -4.761, 9.183], [4.942, -0.327, 8.243], [1.103, -2.272, 8.242], [6.859, -1.285, 8.284], [3.019, -1.313, 8.284], [3.2, -4.058, 5.502], [7.039, -3.735, 5.5], [0.01, -4.768, 7.279], [3.85, -3.025, 7.279], [2.428, -0.471, 6.526], [6.268, -2.126, 6.526], [1.415, -3.071, 5.757], [5.256, -4.722, 5.756], [9.051, -5.779, 17.605], [8.995, -8.437, 17.626], [11.612, -7.508, 17.816], [14.054, -6.71, 17.719], [11.584, -4.818, 16.748], [14.118, -9.244, 17.726], [7.729, -4.964, 19.915], [7.752, -7.552, 19.931], [10.287, -6.665, 19.914], [12.847, -5.797, 19.928], [10.296, -9.288, 19.837], [12.842, -8.428, 19.938], [9.014, -5.819, 22.19], [9.014, -8.417, 22.19], [11.573, -7.551, 22.19], [14.133, -6.685, 22.19], [11.573, -4.953, 22.19], [14.133, -9.282, 22.19], [7.734, -4.953, 24.413], [7.734, -7.551, 24.413], [10.294, -6.685, 24.413], [12.853, -5.819, 24.413], [10.294, -9.282, 24.413], [12.853, -8.417, 24.413]]}, "run_times": ["search of a film's placings with PET-MAD (60 atoms): 47 s on 16 vCPUs (AMD EPYC).", "r²SCAN+rVV10 relaxation of a slab, 5 runs (24 to 60 atoms): 27 to 149 s each on 16 vCPUs (AMD EPYC, Intel Xeon)."]}